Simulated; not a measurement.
{"formula": "Hf3TiRu2", "space_group": "P4/mmm", "property": "relaxed structure and formation energy", "method": {"name": "r²SCAN", "program": "our DFT code", "known_error": "On alloys and other crystals with few anions or none in our tests, it missed measured formation enthalpies by 0.05 eV per atom and volumes by 1.5% on average. Its competing phases and elements may have used any of our builds. Put on one zero, their energies agreed within 0.13 meV per atom in nine of ten, but about one magnetic run in fifty ended in another state."}, "notes": ["A learned potential took the relaxation's first steps, and DFT finished it. No distortion of lower symmetry was looked for, except any that an order of spins or orbitals brings, so the crystal may be unstable against one.", "The values with spin–orbit coupling rest on a further run, with no atom moved and the spins started along c. All the others leave it out. In our tests on six compounds, our DFT code and VASP differed by 0.01 eV per atom on average in the coupling's effect on the formation energy.", "The hull is built from a list of measured and predicted phases of these elements, in the same method. Most of those were relaxed by a learned potential and then loosely by DFT, which in a few left the potential's cell as it was.", "In our tests the cohesive energies of 22 transition metals missed by 0.4 eV per atom on average, and a compound carries its elements' errors in proportion.", "The states at the Fermi level are averaged over about 0.1 eV.", "A label such as Hf1 counts that element's sites, in the structure's order.", "The formation energy is relative to hcp Hf, ω-Ti (lower in r²SCAN than its usual form) and hcp Ru.", "Our list of phases has no other structure of this formula, so none was compared.", "r²SCAN can give a metal moments that are too large, or that the real one lacks, and can choose the wrong order."], "values": {"formation_energy_eV_per_atom": -0.549, "energy_above_hull_meV_per_atom": 31, "cohesive_energy_eV_per_atom": 6.61, "band_gap_eV": 0.0, "states_at_fermi_level_per_eV_per_atom": 0.68, "unenhanced_sommerfeld_coefficient_mJ_per_K2_per_mol_of_atoms": 1.59, "density_g_per_cm3": 12.16, "volume_Å3_per_atom": 17.87, "magnetic_order": "antiferromagnetic", "kind_of_order_is_decided_in_this_method": true, "net_moment_μB_per_formula_unit": 0.0, "formation_energy_with_spin_orbit_eV_per_atom": -0.559, "band_gap_with_spin_orbit_eV": 0.0, "states_at_fermi_level_with_spin_orbit_per_eV_per_atom": 0.68, "dimensions_of_bonding": 3, "is_polar": false, "nearest_neighbours_Å": {"Hf–Ru": 2.8, "Hf–Ti": 2.96}, "neighbours": {"Hf1": "8 Ru at 2.80 Å and 6 Hf (2 at 3.22 and 4 at 3.25 Å)", "Hf2": "4 Ru at 2.80 Å, 4 Ti at 2.96 Å and 6 Hf (1 at 3.22, 4 at 3.25 and 1 at 3.73 Å)", "Ti": "8 Hf at 2.96 Å and 4 Ti at 3.25 Å", "Ru": "8 Hf at 2.80 Å and 5 Ru (1 at 3.22 and 4 at 3.25 Å)"}, "shortest_distances_of_other_pairs_Å": {"Ti–Ru": 3.47}, "lowest_mixture_of_other_formulas": [{"formula": "HfRu", "space_group": "Pm-3m", "share_of_atoms": 0.667, "formation_energy_eV_per_atom": -0.864, "structure_is_from": "the Materials Project"}, {"formula": "HfTi2", "space_group": "P6/mmm", "share_of_atoms": 0.25, "formation_energy_eV_per_atom": -0.017, "structure_is_from": "OQMD"}, {"formula": "Hf", "share_of_atoms": 0.083}], "energy_above_that_mixture_meV_per_atom": 31}, "structure": {"cell": {"a": 3.247, "c": 10.168}, "sites": [["Hf", "1a", 0, 0, 0], ["Hf", "2g", 0, 0, 0.3164], ["Ti", "1d", 0.5, 0.5, 0.5], ["Ru", "2h", 0.5, 0.5, 0.1584]], "relaxed_in": "r²SCAN", "before_relaxation": {"source": "a calculated one from the Alexandria database", "space_group": "P4/mmm", "cell": {"a": 3.24, "c": 10.261}, "sites": [["Hf", "1a", 0, 0, 0], ["Hf", "2g", 0, 0, 0.3154], ["Ti", "1d", 0.5, 0.5, 0.5], ["Ru", "2h", 0.5, 0.5, 0.1578]]}}, "run_times": {"relaxation_and_ground_state": ["The learned potential PET-MAD, first guess at the structure, which DFT may not use (6 atoms): 10 s on 4 vCPUs (AMD EPYC).", "Our DFT code, r²SCAN single point, 12 runs: from 9 s (6 atoms, 288 k-points, light settings) to 47 s (12 atoms, 144 k-points, spin-polarised, light settings) on 4 vCPUs (AMD EPYC), summing to 4.6 min.", "Our DFT code, r²SCAN single point, 2 runs (spin-polarised): 15 s (24 atoms, 81 k-points, light settings) and 35 s (12 atoms, 512 k-points) on 16 vCPUs (AMD EPYC).", "Our DFT code, r²SCAN relaxation, 4 runs (spin-polarised, 5 steps): from 12 s (6 atoms, 384 k-points) to 26 s (12 atoms, 243 k-points) on 16 vCPUs (AMD EPYC), summing to 71 s.", "Our DFT code, r²SCAN single point with band energies (12 atoms, 512 k-points, bands at 127 k-points, spin-polarised): 31 s on 16 vCPUs (AMD EPYC).", "Our DFT code, r²SCAN single point with density of states (12 atoms, 147 k-points, 1,176-point k-mesh for the density of states, spin-polarised): 20 s on 16 vCPUs (AMD EPYC).", "Our DFT code, r²SCAN+SOC single point with density of states (12 atoms, 147 k-points, 1,176-point k-mesh for the density of states): 60 s on 16 vCPUs (AMD EPYC).", "Together these used 81 vCPU-minutes."]}}